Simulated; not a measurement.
{"formula": "Mg3V2O8", "space_group": "Cmce", "property": "band gap", "method": {"name": "HSE06, without phonons or spin–orbit coupling, but for the values that name the coupling", "program": "dft", "known_error": "In our tests on 35 oxides of early transition metals to which it gave over 4 eV, HSE06's gap was always wider than the measured one, mostly an edge of absorption, by 1.0 eV on average."}, "notes": ["HSE06's band edges were sought on its k-mesh, at points where the ground state's bands lie at or near their edges, and where its own levels pointed to a narrower gap. So a place that symmetry doesn't fix is usually taken from those bands, and is only rough.", "Coordinates of k are in the reciprocal axes of the conventional cell."], "caution": "The crystal's structure or ground state is in some doubt; see the notes after the results.", "structure": {"cell": {"a": 6.031, "b": 11.438, "c": 8.29}, "sites": [["Mg", "4a", 0, 0, 0], ["Mg", "8e", 0.25, 0.1357, 0.25], ["V", "8f", 0, 0.1203, 0.6198], ["O", "8f", 0, 0.0025, 0.2459], ["O", "8f", 0, 0.2481, 0.7264], ["O", "16g", 0.2286, 0.1176, 0.5011]], "relaxed_in": "r²SCAN", "starting_structure": "a calculated one from the Materials Project"}, "values": {"band_gap_eV": 4.96, "gap_type": "indirect, but nearly direct", "valence_top_at": "zone-boundary point k = (0, 1, 0)", "conduction_bottom_at": "near k = (0.17, 1, 0)", "least_direct_gap_eV": 4.98, "least_direct_gap_at": "zone-boundary point k = (0, 1, 0)", "band_gap_with_spin_orbit_eV": 4.96}, "measured": ["Measured: optical gap 3.85 eV (fundamental absorption boundary, optical absorption)."], "ground_state": {"method": "r²SCAN", "program": "dft", "energy_above_hull_meV_per_atom": 0, "band_gap_eV": 3.72, "magnetic_order": "none"}, "notes_on_the_results": {"notes": ["At their nearest, the two edges' k-points lie 0.17 Å⁻¹ apart.", "Spin–orbit coupling doesn't change the gap in r²SCAN on this structure, and so is taken not to change HSE06's.", "The remaining notes are on the crystal's structure and ground state.", "Learned potentials relaxed some other structures of this formula and put them higher, and DFT didn't calculate them, so one may still be lower."]}, "run_times": {"this_property": ["HSE06 single point with band energies (26 atoms, 3×3×3 k-mesh, bands at 2 k-points): 51 s on 16 vCPUs (AMD EPYC).", "r²SCAN+SOC single point with band energies (26 atoms, 45 k-points, with a search for the band edges): 3.8 min on 16 vCPUs (AMD EPYC).", "Together these used 74 vCPU-minutes.", "Of these, the runs added for a study of the band edges with spin–orbit coupling used 60 vCPU-minutes."]}}